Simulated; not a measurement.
{"formula": "CoZn6", "space_group": "Fm-3m", "property": "magnetocrystalline anisotropy and orbital moments", "method": {"name": "r²SCAN with spin–orbit coupling, by second variation with a local stand-in for r²SCAN's exchange–correlation kernel in the spins' response", "program": "dft", "known_error": "We haven't tested its orbital moments against measurements."}, "notes": ["Orbital moments are means over a site's atoms, within atomic spheres, in second variation, and positive where parallel to the atom's spin.", "The finest k-mesh has 343 points, with 66 empty bands and a smearing of 0.1 eV.", "The remaining notes are on the crystal's structure and ground state.", "r²SCAN puts the magnetic metals Cr, Fe and Co too low in energy beside many of their compounds, so one that has been made can seem unstable, most of all where that element is among its competing phases.", "r²SCAN can give a metal moments that are too large, or that the real one lacks, and can choose the wrong order."], "structure": {"cell": {"a": 7.349}, "sites": [["Co", "4a", 0, 0, 0], ["Zn", "24d", 0, 0.25, 0.25]], "relaxed_in": "r²SCAN", "starting_structure": "a calculated one from the Open Quantum Materials Database"}, "values": {"anisotropy_constant_MJ_per_m3": null, "spin_magnetisation_T": 0.12, "orbital_moments_μB": {"spins along a": {"Co": 0.047}}}, "ground_state": {"method": "r²SCAN", "program": "dft", "energy_above_hull_meV_per_atom": 58, "magnetic_order": "ferromagnetic"}, "notes_on_the_results": {"notes": ["Spin–orbit coupling is added to the collinear state by second variation. In r²SCAN the spin moments within atomic spheres are Co 1.12 μB.", "The crystal and its order are cubic, so to second order in the coupling no direction is favoured. The fourth-order constant that is left isn't calculated. In a metal it is usually some hundredths of a MJ/m³, but can be much more where an atom has a large orbital moment."]}, "run_times": {"this_property": ["r²SCAN single point with force-theorem magnetic anisotropy (7 atoms, 7×7×7 k-mesh, spin-polarised): 46 s on 4 vCPUs (Intel Xeon)."]}}